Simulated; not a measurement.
{"formula": "MgIn2S4", "space_group": "I-42m", "property": "band gap", "method": {"name": "HSE06, without phonons or spin–orbit coupling, but for the values that name the coupling", "program": "dft", "known_error": "In our tests on 150 semiconductors to which it gave 1 to 4 eV, HSE06 missed the measured gap by 0.3 eV on average, and was up to about 1 eV too narrow in ionic ones."}, "structure": {"cell": {"a": 5.543, "c": 11.323}, "sites": [["Mg", "2a", 0, 0, 0], ["In", "4d", 0, 0.5, 0.25], ["S", "8i", 0.2378, 0.2378, 0.3831]], "relaxed_in": "r²SCAN+rVV10", "starting_structure": "a calculated one from the Alexandria database"}, "values": {"band_gap_eV": 2.79, "gap_type": "direct", "valence_top_at": "Γ", "conduction_bottom_at": "Γ", "least_direct_gap_eV": 2.79, "band_gap_with_spin_orbit_eV": 2.77}, "ground_state": {"method": "r²SCAN+rVV10", "program": "dft", "energy_above_hull_meV_per_atom": 60, "band_gap_eV": 2.19, "magnetic_order": "none"}, "notes_on_the_results": {"notes": ["The gap with spin–orbit coupling is HSE06's, less the 0.02 eV that the coupling takes from the gap in r²SCAN on this structure.", "The remaining notes are on the crystal's structure and ground state.", "The crystal lies 60 meV per atom above another structure of this formula, one from the Materials Project in space group Fd-3m."]}, "run_times": {"this_property": ["HSE06 single point with band energies (7 atoms, 75 k-points, bands at 4 k-points): 18 s on 16 vCPUs (AMD EPYC).", "r²SCAN single point, 2 runs (7 atoms): 6 s (75 k-points) and 9 s (245 k-points) on 4 vCPUs (AMD EPYC).", "r²SCAN single point with band energies, 2 runs (7 atoms, 75 k-points): 8 s (bands at 3 k-points) and 10 s (bands at 38 k-points) on 4 vCPUs (AMD EPYC).", "r²SCAN+SOC single point with band energies (7 atoms, 75 k-points, with a search for the band edges over many further k-points): 12 s on 16 vCPUs (AMD EPYC).", "Together these used 10 vCPU-minutes.", "Of these, the runs added for a study of the band edges with spin–orbit coupling (methods run: r²SCAN, r²SCAN+SOC) used 5.4 vCPU-minutes.", "A calculation may also rest on runs that weren't added for it."]}}